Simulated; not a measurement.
{"formula": "SrRu2Zn2B", "space_group": "P4/mmm", "property": "orbital make-up of the electronic states", "method": {"name": "r²SCAN, with Löwdin's projections of the states", "program": "our DFT code", "known_error": "In our tests on 61 crystals, our DFT code and VASP agreed within 0.05 eV on a centre and 1 point on a share nine times in ten, but another choice of orbitals often changes a share by 10 to 60% of itself, and typically moves a centre by 0.1 eV, or by 0.3 for an early metal's d and 0.7 for a metal's p."}, "notes": ["Our DFT code projects the states on free atoms' orbitals, made orthogonal by Löwdin's method, and our own script averages over energy, so counts and shares are approximate.", "A shell's centre is the mean energy of the middle 80% of its filled states, over all its element's atoms, and its marks are the means around their 10% and 90% points. Its count includes its share of the bonds, so a formally empty shell has one too.", "In our tests against measurement (in arXiv:1505.05245 and arXiv:2007.11150), r²SCAN put the d states of Zn and Cd 1.6 to 3.2 eV too high.", "Energies are from the Fermi level, and states are counted down to −12 eV, or −17 for Zn 3d and B 2p. A shell may have gaps between its marks, so its centre is a mean and needn't be a level. Weight in a distant band can pull a mark far out, and the centre too.", "Densities of states are of both spins, and are converged to about 5%, except beside narrow peaks and in dips. Those at the Fermi level are averaged over about 0.1 eV, so beside a steep edge they take in its tail.", "The rest of the states lies in shells that aren't named, such as most elements' outer s, or in no orbital, as between the atoms. Most metals' empty p shells aren't projected on, so their neighbours' counts and shares take in part of that weight.", "The empty d shell of Sr is projected on for the shares, and not for the counts.", "The d shell of Sr is wide enough to take in part of the neighbours' states, so its weight at the Fermi level can be too high."], "caution": "The crystal's structure or ground state is in some doubt; see the notes after the results.", "values": {"filled_shells": {"Ru 4d": {"electrons_per_atom": 7.7, "centre_eV": -2.06, "lower_mark_eV": -5.0, "upper_mark_eV": -0.4}, "Zn 3d": {"electrons_per_atom": 10.0, "centre_eV": -6.9, "lower_mark_eV": -7.2, "upper_mark_eV": -6.6}, "B 2p": {"electrons_per_atom": 2.5, "centre_eV": -3.07, "lower_mark_eV": -5.4, "upper_mark_eV": -0.8}}, "states_at_the_fermi_level_per_eV_per_atom": 0.63, "mean_states_per_eV_per_atom_in_ranges_from_the_fermi_level": {"−1.5 to 0 eV": 0.88, "−0.3 to 0 eV": 0.7, "0 to 0.3 eV": 0.48, "0 to 1.5 eV": 0.34}, "shares_at_the_fermi_level_percent": {"Ru 4d": 73, "Sr 4d": 8, "B 2p": 4, "Zn 3d": 1, "the rest": 14}, "states_at_the_fermi_level_per_eV_per_atom_of_its_element": {"Sr 4d": 0.31, "Ru 4d": 1.39, "Zn 3d": 0.022, "B 2p": 0.14}}, "structure": {"cell": {"a": 4.207, "c": 5.659}, "sites": [["Sr", "1a", 0, 0, 0], ["Ru", "2e", 0, 0.5, 0.5], ["Zn", "2h", 0.5, 0.5, 0.2423], ["B", "1b", 0, 0, 0.5]], "relaxed_in": "r²SCAN", "starting_structure": "a calculated one, made by putting other elements into a structure from the Materials Project or the Crystallography Open Database and relaxing it with the learned potential PET-OMat"}, "ground_state": {"method": "r²SCAN", "program": "our DFT code", "energy_above_hull_meV_per_atom": 30, "magnetic_order": "ferromagnetic", "kind_of_order_is_decided_in_this_method": false}, "notes_on_the_results": {"notes": ["Within 1.5 eV of the Fermi level the density of states, per eV and atom and averaged over about 0.1 eV, is highest (1.04) at −0.85 eV. It stays above half of that from −2.38 to +0.08 eV, which reaches beyond those 1.5 eV. Within 1.5 eV of the Fermi level it is lowest (0.20) at the upper end of that range.", "The remaining notes are on the crystal's structure and ground state.", "The magnetic order is undecided, since the lowest states are too close to rank with confidence. DFT often gives a metal weak moments that the real one lacks, so this one's may not be real."]}, "run_times": {"this_property": ["Our DFT code, r²SCAN single point with density of states, 2 runs (6 atoms, 567 k-points, 3,072-point k-mesh for the density of states, spin-polarised): 22 to 25 s each on 16 vCPUs (AMD EPYC).", "Of these, the runs added for the analysis of the shells (methods run: r²SCAN) used 6.7 vCPU-minutes.", "Of these, the runs added for the analysis of the Fermi level (methods run: r²SCAN) used 5.9 vCPU-minutes.", "A calculation may also rest on runs that weren't added for it."]}}